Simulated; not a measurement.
{"formula": "HfTa(PO4)3", "space_group": "R3c", "property": "elastic stiffness", "method": {"name": "r²SCAN, from the stresses under strains of about 1% with the atoms relaxed, at 0 K", "program": "dft", "known_error": "In our tests of r²SCAN on semiconductors and insulators without moments, the bulk modulus was typically 6% from the measured one (167 crystals), and the shear modulus 4%, mostly too high (57)."}, "notes": ["The constants are the independent ones, in Voigt's notation, with x along a and y in the plane of a and b.", "The first three moduli are a polycrystal's, as Hill's means of Reuss's and Voigt's bounds, and they give the sound speeds and the Debye temperature. The hydrostatic bulk modulus is a single crystal's, in the limit of zero pressure. The minimum conductivity is Cahill's estimate of what vibrations alone would carry in the same solid fully disordered, at high temperature, and isn't the crystal's.", "An elastically stable crystal can still have unstable vibrations.", "The values leave out spin–orbit coupling.", "The remaining notes are on the crystal's structure and ground state.", "In a wide-gap oxide of Ti, V, Nb, Ta, Mo or W, the gap in r²SCAN is typically 0 to 15% below the measured edge of absorption, by our tests."], "caution": "Some of these results are doubtful; see the notes after them.", "structure": {"cell": {"a": 8.774, "c": 22.51}, "sites": [["Hf", "6a", 0, 0, -0.0016], ["Ta", "6a", 0, 0, 0.215], ["P", "18b", 0.0564, 0.3805, 0.2745], ["O", "18b", 0.0225, 0.1966, 0.5534], ["O", "18b", 0.0445, 0.1999, 0.2649], ["O", "18b", 0.1447, 0.4601, 0.618], ["O", "18b", 0.1742, 0.4663, 0.3296]], "relaxed_in": "r²SCAN", "starting_structure": "a calculated one from the Materials Project"}, "values": {"bulk_modulus_GPa": 101, "shear_modulus_GPa": 43.4, "young_modulus_GPa": 114, "poisson_ratio": 0.31, "elastically_stable": true, "elastic_constants_GPa": {"C11": 222, "C12": 111, "C13": 87.8, "C33": 79.9, "C44": 60.3, "C14": -15.6}, "density_g_per_cm3": 4.28, "hydrostatic_bulk_modulus_GPa": 79.0, "bulk_modulus_bounds_GPa": [79.0, 122], "shear_modulus_bounds_GPa": [35.7, 51.1], "universal_anisotropy_index": 2.7, "bulk_over_shear_modulus": 2.32, "young_moduli_along_x_y_z_GPa": [119, 119, 33.7], "linear_compressibilities_along_x_y_z_per_TPa": [-0.7, -0.7, 14.1], "longitudinal_sound_speed_km_per_s": 6.09, "transverse_sound_speed_km_per_s": 3.19, "mean_sound_speed_km_per_s": 3.56, "debye_temperature_K": 433, "minimum_lattice_thermal_conductivity_W_per_m_K": 1.2}, "ground_state": {"method": "r²SCAN", "program": "dft", "energy_above_hull_meV_per_atom": 0, "magnetic_order": "none"}, "notes_on_the_results": {"notes": ["The crystal is so anisotropic that its polycrystal's moduli are only a rough guide."]}, "run_times": {"this_property": ["r²SCAN relaxation in a fixed cell for the elastic constants, 5 runs (34 atoms, 50 k-points): from 21 s (5 steps) to 68 s (7 steps) on 16 vCPUs (AMD EPYC), summing to 4.0 min."]}}